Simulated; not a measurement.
{"formula": "TlTaS3", "space_group": "Pnma", "property": "relaxed structure and ground state", "method": {"name": "PBE0", "program": "dft", "in_general": "The crystal is relaxed with density functional theory in a plane-wave PAW code, using PBE0, a hybrid functional with a quarter of exact exchange, with spin. DFT starts from a learned potential's guess (PET-MAD or PET-OMat) where that lies near the starting structure, and from the starting structure too where the guess goes far. A few collinear magnetic orders are tried wherever a moment survives, and the relaxation keeps the starting symmetry unless such an order lowers it. All this is at 0 K, for perfectly ordered crystals, without zero-point energy, spin–orbit coupling, a Hubbard U or long-range dispersion forces. Here r²SCAN relaxes each crystal first and searches its magnetic orders. PBE0 then relaxes it again on a coarser k-mesh, and its energy is corrected to the usual mesh by the change that r²SCAN shows between the two. In HSE06, where we tested it, that leaves an error of about 2 meV per atom in an insulator, and up to 20 in a metal. Where both functionals give a crystal no moments and a gap of over 0.15 eV, and r²SCAN shows that the coarser mesh displaces its structure, that is corrected in the same way.", "caveats": ["Here k is in the reciprocal axes of the conventional cell. PBE0 is meant for wide gaps. In our tests, those that it put under 5 eV were 0.5 eV too wide on average, though ZnO's and AgCl's were a little too narrow.", "Spin–orbit coupling, which is left out, may narrow this gap. In our tests on 202 insulators with thallium, pooled over methods from PBE and r²SCAN to hybrids and G₀W₀, it took 0.15 eV off the gap in the median, and up to 1.0."]}, "values": {"volume_Å3_per_atom": 24.14, "density_g_per_cm3": 6.63, "formation_energy_eV_per_atom": -0.911, "band_gap_eV": 1.89, "least_direct_gap_eV": 1.91, "magnetic_order": "none"}, "structure": {"cell": {"a": 9.447, "b": 3.517, "c": 14.53}, "sites": [["Tl", "4c", 0.0105, 0.25, 0.1736], ["Ta", "4c", 0.3416, 0.25, 0.9308], ["S", "4c", 0.2542, 0.25, 0.7879], ["S", "4c", 0.3042, 0.25, 0.4991], ["S", "4c", 0.478, 0.25, 0.0967]], "relaxed_in": "PBE0", "starting_structure": "a measured one from the Crystallography Open Database", "before_relaxation": {"space_group": "Pnma", "cell": {"a": 9.228, "b": 3.503, "c": 14.209}, "sites": [["Tl", "4c", 0.0272, 0.25, 0.1708], ["Ta", "4c", 0.3393, 0.25, 0.9306], ["S", "4c", 0.2454, 0.25, 0.7854], ["S", "4c", 0.3105, 0.25, 0.5015], ["S", "4c", 0.4758, 0.25, 0.1]]}}, "measured": ["Measured at an unlisted temperature: a = 9.228 Å, b = 3.503 Å and c = 14.209 Å (Teske et al., Zeitschrift für anorganische und allgemeine Chemie 628, 1511, 2002; COD 1535386). The relaxed volume is 5.1% larger. In the measured cell, the relaxed fractional coordinates put every atom within 0.16 Å of its measured place."], "notes_on_the_results": {"notes": ["Relaxed TlTaS₃: space group Pnma, 20 atoms in the primitive cell, 24.14 Å³ per atom, 6.63 g/cm³", "Neighbours: Tl has 8 S at 3.11 to 3.55 Å and 2 Tl at 3.52 Å. Ta has 6 S at 2.23 to 2.73 Å [TaS₆ octahedron, uneven bonds, angles 80 to 100°]. S1 has 1 Ta at 2.23 Å and 4 Tl (2 at 3.11 and 2 at 3.29 Å). S2 has 2 Ta at 2.44 Å (92° apart) and 3 Tl (1 at 3.18 and 2 at 3.55 Å). S3 has 3 Ta (2 at 2.48 and 1 at 2.73 Å) and 1 Tl at 3.35 Å. The shortest Ta–Ta distance is 3.52 Å.", "Formation energy: −0.911 eV per atom, from hcp Tl (space group P6_3/mmc), bcc Ta (space group Im-3m) and orthorhombic S₈ (space group Fddd).", "Magnetism: no moments. No lower state with moments came from a search in r²SCAN, or from a start with high spins in PBE0.", "r²SCAN had relaxed the crystal to 23.76 Å³ per atom.", "Band gap (PBE0): 1.89 eV, indirect, from a point near k = (0.14, 0, 0) to a point near k = (0.29, 0, 0). At their nearest, the two edges' k-points lie 0.09 Å⁻¹ apart. The least direct gap is 1.91 eV, at a point near k = (0.14, 0, 0). Spin–orbit coupling, which is left out, may narrow this gap. In our tests on 202 insulators with thallium, pooled over methods from PBE and r²SCAN to hybrids and G₀W₀, it took 0.15 eV off the gap in the median, and up to 1.0. On this structure r²SCAN's gap is 0.84 eV, and its least direct gap is 0.85 eV. Here k is in the reciprocal axes of the conventional cell. PBE0 is meant for wide gaps. In our tests, those that it put under 5 eV were 0.5 eV too wide on average, though ZnO's and AgCl's were a little too narrow."]}, "run_times": {"this_calculation": ["r²SCAN single point, 3 runs (20 atoms): from 9 s (24 k-points) to 16 s (96 k-points) on 4 vCPUs (AMD EPYC), summing to 36 s.", "r²SCAN single point (20 atoms, 96 k-points): 12 s on 16 vCPUs (Intel Xeon).", "r²SCAN relaxation, 2 runs (20 atoms): 8 s (84 k-points, 2 steps) and 12 s (42 k-points, 9 steps) on 16 vCPUs (AMD EPYC).", "PBE0 single point, 2 runs (20 atoms, 24 k-points): 57 s (spin-polarised) and 98 s on 16 vCPUs (AMD EPYC).", "PBE0 single point (20 atoms, 32 k-points): 15 s on 32 vCPUs (AMD EPYC).", "PBE0 single point, 2 runs (20 atoms, 24 k-points): 2.0 min and 5.5 min (spin-polarised) on 16 vCPUs.", "PBEsol+U single point (20 atoms, 6 k-points, spin-polarised): 7 s on 4 vCPUs (AMD EPYC).", "PBE0 relaxation (20 atoms, 24 k-points, 8 steps): 2.7 min on 16 vCPUs (Intel Xeon).", "r²SCAN single point with band energies, 3 runs (20 atoms, 60 k-points): from 8 s (bands at 14 k-points) to 18 s (bands at 88 k-points) on 16 vCPUs (Intel Xeon), summing to 36 s.", "PBE0 single point with band energies (20 atoms, 32 k-points, bands at 3 k-points): 47 s on 32 vCPUs (AMD EPYC).", "Together these used 4.3 vCPU-hours."]}}